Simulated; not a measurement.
{"material": "amorphous Ti₅₁Al₂₅La₂₄ oxide", "family": "amorphous high-κ oxides", "design": {"base": "Ti", "second": "Al", "second_percent": 25, "third": "La", "third_percent": 24, "fourth": null, "fourth_percent": 0, "nitrogen": 0}, "nominal_atomic_percent": {"Al": 9.07, "La": 8.71, "O": 63.7, "Ti": 18.51}, "method": "One cell of this glass, which learned potentials quenched from the melt and DFT then relaxed. One cell's values scatter about the glass's. Springs kept the hot anions from pairing. So fast a quench leaves more disorder than a real glass has, and the composition may really crystallise or unmix. VASP then calculated the cells in r²SCAN+rVV10 at one k-point, without spin. A cell counts as relaxed if no force is over 0.15 eV/Å. A learned potential proposes how the ions follow a strain or a field, and directions in which it slides are pinned. That can leave one cell's modulus a fifth too high. The moduli are Voigt's averages, an upper bound. Neighbours are counted within 1.32 times the cation's usual distance to its three nearest anions, and their means are over the cations. The mean bond length averages each kind of bond's median. The formation energy is from the elements' crystals and molecules, whose runs had their own cutoff and k-meshes, with no correction. The electrons' responses are plain r²SCAN's. The spectrum is of independent electrons on a finer mesh, with the empty bands raised by HSE06's shift. Tauc's line is fitted where α is 30,000 to 200,000 per cm, and no gap is given where it ends well below the cells' lowest transitions. The index is at 633 nm, from ε∞ in a finite field, with that spectrum's dispersion.", "check_against_measurements": {"summary": "Against measurements on dense films and bulk glasses of oxides and oxynitrides, this method's mean error, and its root-mean-square error in a change, were: density 1% low and 5% (45 cases); Young's modulus 18% low and 21% (29 cases); index 1% high and 3% (34 cases); dielectric constant κ 3% low and 37% (76 cases); Tauc gap 13% low and 23% (31 cases, and 1 with no value). Over amorphous materials of all sorts, they were 1% high and 2% for 50 bond lengths, and 1% high and 13% for 53 coordination numbers. No formation energy or thermal conductivity was compared.", "properties": {"density": {"bar": "met", "least_change_taken_as_resolved": "12%"}, "Young's modulus": {"bar": "missed, with an error in a change of 21% (23% among films), against a bar of 11% and 64% for predicting no change", "least_change_taken_as_resolved": "26%"}, "refractive index": {"bar": "missed, with an error in a change of 4.1% among films, against a bar of 3.5% and 19% for predicting no change", "least_change_taken_as_resolved": "7%"}, "dielectric constant κ": {"bar": "missed, with an error in a change of 37% (45% among films), against a bar of 15% and 90% for predicting no change", "least_change_taken_as_resolved": "57%"}, "Tauc gap": {"bar": "missed, with an error in a change of 23%, against a bar of 9% and 39% for predicting no change", "least_change_taken_as_resolved": "26%"}, "mean bond length": {"bar": "missed, with an error in a change of 2.7% among films, against a bar of 2% and 22% for predicting no change", "least_change_taken_as_resolved": "4%"}, "mean coordination number": {"bar": "missed, with an error in a change of 13% (15% among films), against a bar of 10% and 69% for predicting no change", "least_change_taken_as_resolved": "17%"}}}, "atoms_in_the_cell": {"Al": 9, "La": 9, "O": 63, "Ti": 18}, "density_g_per_cm3": 4.396, "youngs_modulus_gpa": 93.74, "mean_coordination": 5.583, "mean_bond_length_angstrom": 2.097, "formation_energy_ev_per_atom": -3.424, "static_dielectric_constant": 18.243, "refractive_index": 2.067, "tauc_gap_ev": 4.61, "bulk_modulus_gpa": 82.065, "shear_modulus_gpa": 35.789, "electronic_dielectric_constant": 4.107, "hse06_gap_between_levels_at_gamma_ev": 4.657, "failures": [], "structure_from_the_learned_potential": {"cubic_cell_side_angstrom": 10.824, "positions_angstrom": {"Al": [[1.904, 6.19, 9.263], [1.326, 0.661, 8.737], [7.615, 3.48, 5.423], [5.83, 10.509, 5.635], [6.651, 2.649, 7.782], [9.6, 1.199, 6.876], [8.55, 6.564, 4.194], [0.005, 8.596, 9.76], [3.782, 8.358, 1.656]], "La": [[4.526, 2.897, 3.801], [2.098, 9.889, 3.906], [9.113, 9.709, 4.721], [1.163, 2.283, 1.427], [8.842, 2.137, 10.456], [4.04, 4.763, 7.304], [5.122, 2.487, 10.733], [3.119, 8.622, 7.462], [5.533, 7.237, 9.923]], "O": [[6.924, 7.403, 1.252], [8.915, 7.961, 3.025], [4.624, 1.053, 5.238], [7.163, 3.215, 0.82], [0.49, 9.27, 5.696], [4.493, 7.169, 3.762], [0.328, 3.519, 6.399], [5.402, 4.765, 2.458], [4.745, 2.609, 8.191], [10.74, 1.597, 8.202], [10.505, 6.192, 1.797], [6.939, 1.52, 9.221], [0.961, 7.268, 10.332], [2.171, 5.372, 0.129], [5.412, 1.399, 2.151], [3.508, 8.767, 10.79], [6.813, 6.783, 4.365], [2.438, 0.008, 1.535], [9.804, 8.327, 8.379], [8.077, 5.585, 2.59], [2.211, 1.464, 3.814], [9.521, 2.922, 1.867], [10.429, 0.581, 0.418], [2.142, 8.081, 2.326], [3.403, 3.206, 1.52], [10.654, 1.063, 5.45], [2.816, 2.671, 6.197], [9.421, 7.385, 5.577], [7.487, 9.557, 9.323], [5.078, 9.09, 8.531], [4.747, 4.797, 10.416], [3.495, 4.909, 4.995], [2.235, 1.401, 10.047], [4.477, 9.335, 5.468], [2.364, 5.529, 2.552], [8.856, 10.451, 7.021], [7.316, 4.08, 8.741], [4.5, 6.799, 1.29], [10.824, 3.364, 10.171], [6.099, 3.63, 6.275], [5.808, 0.492, 7.238], [7.198, 2.939, 3.82], [0.523, 3.405, 3.863], [6.857, 10.69, 4.186], [1.886, 4.563, 8.457], [0.751, 6.032, 4.807], [10.652, 10.285, 2.959], [4.758, 0.208, 10.316], [7.921, 10.731, 1.555], [6.939, 8.955, 6.138], [9.758, 8.607, 0.423], [1.232, 7.101, 7.68], [7.411, 7.001, 8.192], [4.89, 6.862, 6.654], [9.947, 5.055, 8.119], [2.605, 0.311, 7.501], [1.25, 9.857, 9.446], [3.539, 6.675, 8.833], [8.59, 5.987, 10.568], [8.782, 4.811, 5.007], [2.339, 7.742, 5.291], [4.936, 9.458, 2.358], [8.264, 2.367, 6.693]], "Ti": [[2.92, 10.51, 10.73], [6.251, 10.716, 2.451], [5.98, 6.444, 2.622], [9.68, 10.176, 1.452], [0.31, 3.72, 8.443], [5.997, 10.59, 8.984], [0.449, 7.518, 6.082], [5.562, 7.789, 5.383], [8.78, 7.036, 1.317], [3.95, 1.441, 6.929], [8.178, 8.798, 7.814], [1.285, 6.615, 1.344], [10.631, 4.545, 5.041], [1.23, 2.195, 5.13], [2.817, 6.303, 4.18], [8.348, 5.562, 8.84], [3.739, 4.992, 1.074], [7.988, 3.685, 2.318]]}}, "structure_relaxed_by_dft": {"cubic_cell_side_angstrom": 10.83, "positions_angstrom": {"Al": [[1.905, 6.201, 9.271], [1.328, 0.662, 8.743], [7.623, 3.472, 5.429], [5.829, 10.505, 5.648], [6.645, 2.601, 7.769], [9.607, 1.189, 6.888], [8.547, 6.558, 4.195], [0.0, 8.604, 9.776], [3.784, 8.368, 1.647]], "La": [[4.546, 2.893, 3.82], [2.108, 9.893, 3.916], [9.119, 9.717, 4.713], [1.173, 2.275, 1.444], [8.858, 2.184, 10.466], [4.059, 4.755, 7.337], [5.131, 2.492, 10.742], [3.109, 8.623, 7.468], [5.546, 7.254, 9.932]], "O": [[6.921, 7.419, 1.27], [8.913, 7.954, 3.029], [4.602, 1.019, 5.239], [7.171, 3.231, 0.822], [0.494, 9.275, 5.686], [4.486, 7.174, 3.764], [0.346, 3.546, 6.389], [5.397, 4.766, 2.46], [4.745, 2.597, 8.21], [10.742, 1.603, 8.213], [10.503, 6.191, 1.788], [6.954, 1.513, 9.237], [0.968, 7.282, 10.339], [2.182, 5.392, 0.129], [5.428, 1.404, 2.164], [3.525, 8.782, 10.783], [6.812, 6.787, 4.367], [2.437, 0.014, 1.536], [9.799, 8.324, 8.405], [8.07, 5.59, 2.591], [2.207, 1.463, 3.818], [9.534, 2.938, 1.881], [10.422, 0.596, 0.399], [2.139, 8.103, 2.302], [3.404, 3.212, 1.523], [10.659, 1.069, 5.46], [2.824, 2.677, 6.199], [9.43, 7.378, 5.574], [7.486, 9.535, 9.339], [5.08, 9.121, 8.51], [4.743, 4.8, 10.416], [3.498, 4.908, 5.013], [2.257, 1.393, 10.047], [4.471, 9.331, 5.482], [2.366, 5.541, 2.55], [8.863, 10.448, 7.03], [7.302, 4.068, 8.716], [4.501, 6.81, 1.288], [0.042, 3.371, 10.179], [6.082, 3.585, 6.257], [5.855, 0.538, 7.231], [7.211, 2.928, 3.825], [0.541, 3.401, 3.852], [6.855, 10.7, 4.2], [1.887, 4.579, 8.463], [0.764, 6.033, 4.791], [10.653, 10.301, 2.946], [4.783, 0.205, 10.325], [7.919, 10.736, 1.567], [6.93, 8.96, 6.141], [9.761, 8.619, 0.425], [1.22, 7.102, 7.684], [7.405, 6.997, 8.181], [4.895, 6.855, 6.666], [9.945, 5.05, 8.141], [2.6, 0.313, 7.498], [1.238, 9.867, 9.454], [3.543, 6.69, 8.842], [8.55, 5.999, 10.57], [8.785, 4.807, 5.0], [2.344, 7.743, 5.302], [4.922, 9.472, 2.369], [8.278, 2.365, 6.699]], "Ti": [[2.93, 10.522, 10.737], [6.253, 10.72, 2.466], [5.981, 6.448, 2.624], [9.677, 10.198, 1.44], [0.316, 3.726, 8.447], [6.016, 10.598, 8.992], [0.453, 7.52, 6.074], [5.558, 7.786, 5.387], [8.79, 7.043, 1.321], [3.952, 1.444, 6.926], [8.181, 8.788, 7.822], [1.286, 6.624, 1.339], [10.644, 4.548, 5.02], [1.231, 2.196, 5.138], [2.82, 6.299, 4.19], [8.331, 5.554, 8.839], [3.743, 4.997, 1.077], [7.994, 3.688, 2.33]]}}, "run_times": ["melt and quench on the learned potential PET-MAD-S 1.6 (with VASP's single points, to correct its pressure), 6 runs (99 to 102 atoms): 5,971 to 8,299 s each on 4 vCPUs (AMD EPYC).", "r²SCAN+rVV10 relaxation in VASP, 6 runs (99 to 102 atoms): 316 to 7,504 s each on 16 vCPUs (AMD EPYC, Intel Xeon).", "r²SCAN response to a field in VASP, 4 runs (99 to 102 atoms): 1,108 to 1,602 s each on 16 vCPUs (AMD EPYC, Intel Xeon).", "r²SCAN+rVV10 force constants in VASP, 4 runs (99 to 102 atoms): 705 to 1,070 s each on 16 vCPUs (AMD EPYC, Intel Xeon).", "r²SCAN+rVV10 elastic constants in VASP, 6 runs (99 to 102 atoms): 972 to 2,674 s each on 16 vCPUs (AMD EPYC, Intel Xeon).", "HSE06 levels in VASP, 4 runs (99 to 102 atoms): 209 to 508 s each on 16 vCPUs (AMD EPYC, Intel Xeon).", "r²SCAN optical spectrum in VASP, 4 runs (99 to 102 atoms): 675 to 1,033 s each on 16 vCPUs (AMD EPYC, Intel Xeon)."]}